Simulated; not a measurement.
{"material": "amorphous Si₉₁Al₉ oxynitride with 84% N", "family": "silicate glasses and oxynitrides", "design": {"base": "Si", "second": "Al", "second_percent": 9, "third": null, "third_percent": 0, "fourth": null, "fourth_percent": 0, "nitrogen": 84}, "nominal_atomic_percent": {"Al": 3.79, "N": 48.66, "O": 9.27, "Si": 38.29}, "method": "One cell of this glass, which learned potentials quenched from the melt and DFT then relaxed. One cell's values scatter about the glass's. Springs kept the hot anions from pairing. So fast a quench leaves more disorder than a real glass has, and the composition may really crystallise or unmix. VASP then calculated the cells in r²SCAN+rVV10 at one k-point, without spin. A cell counts as relaxed if no force is over 0.15 eV/Å. A learned potential proposes how the ions follow a strain or a field, and directions in which it slides are pinned. That can leave one cell's modulus a fifth too high. The moduli are Voigt's averages, an upper bound. Neighbours are counted within 1.32 times the cation's usual distance to its three nearest anions, and their means are over the cations. The mean bond length averages each kind of bond's median. The formation energy is from the elements' crystals and molecules, whose runs had their own cutoff and k-meshes, with no correction. The electrons' responses are plain r²SCAN's. The spectrum is of independent electrons on a finer mesh, with the empty bands raised by HSE06's shift. Tauc's line is fitted where α is 30,000 to 200,000 per cm, and no gap is given where it ends well below the cells' lowest transitions. The index is at 633 nm, from ε∞ in a finite field, with that spectrum's dispersion.", "check_against_measurements": {"summary": "Against measurements on dense films and bulk glasses of oxides and oxynitrides, this method's mean error, and its root-mean-square error in a change, were: density 1% low and 5% (45 cases); Young's modulus 18% low and 21% (29 cases); index 1% high and 3% (34 cases); dielectric constant κ 3% low and 37% (76 cases); Tauc gap 13% low and 23% (31 cases, and 1 with no value). Over amorphous materials of all sorts, they were 1% high and 2% for 50 bond lengths, and 1% high and 13% for 53 coordination numbers. No formation energy or thermal conductivity was compared.", "properties": {"density": {"bar": "met", "least_change_taken_as_resolved": "12%"}, "Young's modulus": {"bar": "missed, with an error in a change of 21% (23% among films), against a bar of 11% and 64% for predicting no change", "least_change_taken_as_resolved": "26%"}, "refractive index": {"bar": "missed, with an error in a change of 4.1% among films, against a bar of 3.5% and 19% for predicting no change", "least_change_taken_as_resolved": "7%"}, "dielectric constant κ": {"bar": "missed, with an error in a change of 37% (45% among films), against a bar of 15% and 90% for predicting no change", "least_change_taken_as_resolved": "45%"}, "Tauc gap": {"bar": "missed, with an error in a change of 23%, against a bar of 9% and 39% for predicting no change", "least_change_taken_as_resolved": "26%"}, "mean bond length": {"bar": "missed, with an error in a change of 2.7% among films, against a bar of 2% and 22% for predicting no change", "least_change_taken_as_resolved": "4%"}, "mean coordination number": {"bar": "missed, with an error in a change of 13% (15% among films), against a bar of 10% and 69% for predicting no change", "least_change_taken_as_resolved": "17%"}}}, "atoms_in_the_cell": {"Al": 3, "N": 49, "O": 9, "Si": 39}, "density_g_per_cm3": 2.967, "youngs_modulus_gpa": 225.326, "mean_coordination": 4.024, "mean_bond_length_angstrom": 1.743, "formation_energy_ev_per_atom": -1.322, "static_dielectric_constant": 7.657, "refractive_index": 1.967, "tauc_gap_ev": 4.518, "bulk_modulus_gpa": 154.459, "shear_modulus_gpa": 89.638, "electronic_dielectric_constant": 3.765, "hse06_gap_between_levels_at_gamma_ev": 4.061, "failures": [], "structure_from_the_learned_potential": {"cubic_cell_side_angstrom": 10.408, "positions_angstrom": {"Al": [[1.858, 6.088, 8.361], [3.312, 1.483, 6.091], [6.95, 5.348, 6.678]], "N": [[3.25, 8.435, 1.045], [7.026, 5.306, 9.987], [3.33, 2.207, 0.338], [8.133, 3.674, 1.709], [6.787, 3.455, 6.464], [7.993, 2.928, 9.039], [5.609, 6.173, 7.734], [7.557, 1.335, 3.046], [5.31, 0.108, 1.971], [10.239, 9.804, 9.665], [3.009, 4.682, 1.792], [4.433, 7.964, 5.72], [3.916, 3.385, 6.169], [7.338, 8.783, 3.108], [0.913, 9.16, 6.563], [5.794, 5.974, 2.441], [8.466, 6.315, 2.624], [0.286, 4.711, 2.633], [2.508, 4.326, 8.91], [5.997, 3.498, 3.871], [0.397, 8.459, 1.681], [6.879, 9.15, 8.777], [8.461, 5.647, 7.727], [4.854, 0.463, 9.871], [6.979, 6.024, 4.945], [9.849, 2.481, 4.493], [7.986, 10.255, 0.715], [0.543, 6.31, 7.057], [5.24, 3.534, 8.684], [4.39, 5.3, 10.346], [6.957, 9.285, 5.842], [6.222, 8.099, 0.907], [1.518, 1.297, 5.603], [2.385, 6.899, 3.327], [9.725, 1.013, 7.387], [9.502, 5.018, 5.141], [1.628, 9.491, 3.608], [1.817, 4.405, 4.533], [3.147, 1.725, 7.946], [9.241, 7.677, 5.014], [1.272, 7.373, 9.716], [10.27, 3.397, 7.229], [10.19, 0.813, 2.001], [5.141, 1.112, 5.449], [9.42, 10.158, 4.161], [4.273, 5.578, 4.5], [9.195, 8.538, 7.527], [8.735, 7.598, 10.181], [9.463, 5.008, 0.019]], "O": [[4.782, 9.714, 7.473], [5.839, 2.621, 1.285], [4.596, 8.295, 3.206], [3.31, 10.092, 5.54], [10.062, 1.954, 9.977], [2.464, 9.955, 9.386], [3.424, 7.536, 8.529], [3.072, 5.882, 6.757], [6.538, 1.18, 7.869]], "Si": [[9.277, 5.043, 1.751], [5.574, 5.181, 9.146], [3.252, 0.984, 9.41], [5.665, 2.693, 5.416], [3.171, 4.744, 5.493], [3.652, 3.334, 7.962], [5.848, 5.205, 4.007], [9.819, 5.047, 6.857], [7.041, 7.265, 2.238], [0.118, 9.746, 2.846], [4.8, 8.887, 1.675], [1.704, 10.036, 5.279], [4.988, 9.769, 5.83], [10.288, 7.758, 6.424], [0.077, 1.995, 6.113], [2.651, 8.38, 9.779], [1.996, 8.275, 2.377], [7.489, 8.789, 10.32], [9.536, 2.376, 8.465], [3.89, 7.252, 4.256], [7.618, 8.89, 7.312], [10.364, 8.213, 10.401], [4.456, 5.562, 1.534], [9.238, 1.308, 3.423], [4.84, 1.406, 0.884], [0.126, 4.039, 4.231], [5.735, 10.396, 8.56], [3.134, 3.981, 0.101], [4.278, 7.033, 7.149], [6.885, 2.832, 2.551], [8.586, 6.23, 4.394], [8.197, 9.017, 4.597], [10.261, 9.871, 7.878], [8.489, 6.058, 9.413], [8.029, 3.952, 10.404], [6.634, 2.78, 8.008], [7.041, 10.317, 2.227], [9.62, 0.578, 0.378], [1.907, 5.237, 2.995]]}}, "structure_relaxed_by_dft": {"cubic_cell_side_angstrom": 10.394, "positions_angstrom": {"Al": [[1.86, 6.078, 8.339], [3.328, 1.478, 6.063], [6.944, 5.341, 6.676]], "N": [[3.236, 8.418, 1.039], [7.018, 5.285, 9.967], [3.31, 2.197, 0.335], [8.125, 3.664, 1.718], [6.781, 3.452, 6.465], [7.99, 2.915, 9.027], [5.601, 6.157, 7.729], [7.536, 1.335, 3.048], [5.287, 0.11, 1.971], [10.228, 9.795, 9.655], [2.987, 4.665, 1.792], [4.42, 7.946, 5.716], [3.922, 3.376, 6.155], [7.334, 8.773, 3.099], [0.933, 9.152, 6.557], [5.791, 5.976, 2.439], [8.451, 6.304, 2.622], [0.285, 4.7, 2.638], [2.499, 4.318, 8.894], [5.988, 3.5, 3.862], [0.391, 8.459, 1.678], [6.858, 9.123, 8.761], [8.455, 5.651, 7.715], [4.832, 0.46, 9.858], [6.974, 6.019, 4.946], [9.837, 2.476, 4.499], [7.97, 10.255, 0.704], [0.551, 6.311, 7.03], [5.227, 3.521, 8.68], [4.373, 5.293, 10.34], [6.941, 9.27, 5.828], [6.207, 8.102, 0.908], [1.531, 1.298, 5.59], [2.382, 6.883, 3.316], [9.733, 1.014, 7.382], [9.484, 5.009, 5.137], [1.623, 9.473, 3.602], [1.807, 4.404, 4.545], [3.14, 1.717, 7.92], [9.237, 7.674, 4.998], [1.258, 7.359, 9.696], [10.26, 3.399, 7.217], [10.167, 0.826, 2.003], [5.159, 1.109, 5.442], [9.412, 10.154, 4.161], [4.262, 5.566, 4.485], [9.186, 8.543, 7.507], [8.716, 7.59, 10.17], [9.448, 4.999, 0.024]], "O": [[4.763, 9.698, 7.46], [5.832, 2.609, 1.272], [4.582, 8.298, 3.211], [3.335, 10.088, 5.47], [10.065, 1.961, 9.961], [2.455, 9.932, 9.36], [3.415, 7.512, 8.518], [3.067, 5.867, 6.749], [6.533, 1.167, 7.874]], "Si": [[9.265, 5.032, 1.755], [5.557, 5.171, 9.145], [3.234, 0.98, 9.388], [5.67, 2.693, 5.407], [3.173, 4.738, 5.486], [3.644, 3.325, 7.951], [5.845, 5.209, 4.0], [9.81, 5.051, 6.846], [7.028, 7.257, 2.232], [0.119, 9.745, 2.842], [4.783, 8.874, 1.673], [1.717, 10.024, 5.27], [4.995, 9.746, 5.817], [10.28, 7.76, 6.408], [0.087, 1.987, 6.106], [2.638, 8.36, 9.762], [1.989, 8.267, 2.374], [7.475, 8.785, 10.303], [9.534, 2.379, 8.453], [3.876, 7.243, 4.25], [7.605, 8.872, 7.3], [10.342, 8.204, 10.387], [4.442, 5.551, 1.546], [9.215, 1.314, 3.423], [4.817, 1.4, 0.886], [0.122, 4.032, 4.232], [5.716, 10.37, 8.554], [3.11, 3.974, 0.11], [4.277, 7.02, 7.144], [6.869, 2.827, 2.546], [8.578, 6.224, 4.389], [8.192, 9.012, 4.586], [10.263, 9.855, 7.874], [8.475, 6.05, 9.403], [8.021, 3.933, 0.003], [6.624, 2.769, 8.005], [7.027, 10.305, 2.219], [9.609, 0.586, 0.379], [1.902, 5.22, 3.0]]}}, "run_times": ["melt and quench on the learned potential PET-MAD-S 1.6 (with VASP's single points, to correct its pressure), 6 runs (100 to 102 atoms): 3,548 to 8,626 s each on 4 vCPUs (AMD EPYC, Intel Xeon).", "r²SCAN+rVV10 relaxation in VASP, 6 runs (100 to 102 atoms): 256 to 496 s each on 16 vCPUs (AMD EPYC).", "r²SCAN response to a field in VASP, 4 runs (100 to 102 atoms): 509 to 1,233 s each on 16 vCPUs (AMD EPYC).", "r²SCAN+rVV10 force constants in VASP, 4 runs (100 to 102 atoms): 323 to 693 s each on 16 vCPUs (AMD EPYC, Intel Xeon).", "r²SCAN+rVV10 elastic constants in VASP, 6 runs (100 to 102 atoms): 568 to 1,482 s each on 16 vCPUs (AMD EPYC).", "HSE06 levels in VASP, 4 runs (100 to 102 atoms): 83 to 260 s each on 16 vCPUs (AMD EPYC, Intel Xeon).", "r²SCAN optical spectrum in VASP, 4 runs (100 to 102 atoms): 283 to 503 s each on 16 vCPUs (AMD EPYC, Intel Xeon)."]}